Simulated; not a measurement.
{"step": "HI* + F* → HF* + I*", "covered_by": "O*, 12 in the cell, or 11.8 a nm²", "face": "Ru(0001)", "about": "Part of a network of reactions for the thermal atomic layer deposition of Ru on itself. The slab was cut from the crystal at rev-vdW-DF2's lattice (a = 2.711, c = 4.276 Å), and is 6.4 Å thick, with its lowest 50% of atoms held. In rev-vdW-DF2's tests of this slab with Cl, CO and an adatom, a finer k-mesh than the energies' moved an energy of adsorption by up to 0.01 eV (0.5%), a wider cell (where the site was the same) by 0.01 eV (0.6%), and more held layers by 0.07 eV (3.3%), where the percentages are of those energies' mean size.", "method": "Plane-wave PAW DFT in our DFT code. rev-vdW-DF2 made the structures and vibrations, from starts that learned potentials proposed, and r²SCAN+rVV10, optB88-vdW and RPBE are single points on those structures. optB88-vdW is close kin to rev-vdW-DF2, so their agreement shows little. RPBE has no dispersion, so it binds large fragments too weakly, to the slab and to each other. A star marks what is adsorbed. Energies are electronic, with no zero-point energy unless they say so. PET-MAD ran with D3 dispersion. The slab is Ru64, with its lowest 32 atoms held, in a cell of 1.02 nm² by 25 Å, with a dipole correction. Its k-mesh is 2×2 shifted for structures and 3×3 shifted for energies, which are extrapolated from a Gaussian smearing of 0.2 eV. Each energy had a search for lower electronic states. rev-vdW-DF2's also tested for a magnet, and the other methods have spin only where it found one. In a bond or a structure the slab's atoms are marked (s) and the layer's (l), and z is from the slab's highest atom under the layer alone. Atoms count as bonded within 1.22 times the sum of their covalent radii plus 0.1 Å, and hollows of different stacking aren't told apart. Wavenumbers are with the slab held still, so by the reduced mass the stretch of a bond to one of its atoms is too low, by up to about half where that atom is much the lighter. The layer is held still too, so the stretch of a heavy atom's bond to one of its light atoms can be several times too low. The layer's copies are spectators, and whatever the equation names is added to them. Every structure has that same count, which stay whole on the slab but are arranged anew, and its energy is taken against the layer alone, as its own search arranged it, which needn't be the lowest way. What is added can squeeze the spectators into the rest of a small cell, which can cost more than on a wide face at this coverage. Only a metal atom that is added, bare or in a complex, may bond to spectators, and not if one of its ligands is their like. Any other bond to one counts as another species, and so as another step. Whether such a layer would form, or last at a process's temperature, isn't tested here. Each reactant and product is at its lowest found, in a cell of its own with the whole layer.", "the_layer_alone_in_rev-vdW-DF2": {"copies_by_their_bonds": {"O to 3 Ru": 12}}, "search": "The learned potential PET-MAD began 18 scans and 40 guesses with the bonds half made, tried tops in 96 further arrangements of the spectators, and refined the lowest. DFT tried 2 of its lowest paths, and a lower one may exist. Moves between sites, of the spectators too, are taken to be faster than the step.", "known_errors": ["Against 15 barriers of small molecules on Ru, Rh, Ir and NiAl, derived from measurements (three are those of functionals that match molecular beams, one of them RPBE), the mean absolute error was 0.41 eV (46% of the mean size) in rev-vdW-DF2, 0.50 (55%) in r²SCAN+rVV10, 0.35 (39%) in optB88-vdW and 0.16 (18%) in RPBE. On average rev-vdW-DF2 put the 7 from the gas 0.56 eV (77%) too low, the 5 splittings on the surface 0.29 eV (31%) too low and the 3 recombinations 0.28 eV (22%) too high. In rev-vdW-DF2, 29 differences between them of over 0.2 eV (0.87 on average) were 58% off, and 86% had the right sign. So rev-vdW-DF2 missed our pass mark (0.2 eV and 25%, with differences under 50% off and 85% right in sign). RPBE met it. Trends between faces are barely tested. No measured case had a halogen, a precursor or a large ligand, or was on Mo or a silicide.", "That check is of clean faces. Among spectators only two values were checked, water's binding among O on Ru and CO's barrier to burning among O on Rh (with 0.44 of a layer, against the measured 0.5), and the mean absolute error was 0.18 eV (20% of the mean size) in rev-vdW-DF2, 0.33 (37%) in r²SCAN+rVV10, 0.18 (21%) in optB88-vdW and 0.27 (30%) in RPBE. These are too few for a pass.", "A lower arrangement may exist. A fragment that is no step's reactant has seldom had such a start.", "Of 161 random states and tops on covered faces, a search twice as long from another seed found one lower by over 0.1 eV for 29 (18%), by 1.12 eV at most, and only a higher one for 25. It found one for 1 of the 2 that had none.", "In 14 random cases with no spin in the narrower cells, VASP's r²SCAN+rVV10 gave the saddles' heights over their two ends within 0.008 eV of this program's on average (1.0% of their mean size), and 0.04 eV at worst."], "outcome": "The top is a saddle that was converged on DFT's forces, with a negative curvature along its mode. DFT relaxations from its two sides gave the structures before and after it. Those could stop at 0.05 eV/Å, so either may be a shelf and no true minimum. It's the highest point of a path of several stages, not all of which DFT followed.", "top_above_the_reactants_eV": {"covered": {"rev-vdW-DF2": 0.63, "r²SCAN+rVV10": 0.79, "optB88-vdW": 0.62, "RPBE": 0.41, "range": "0.38 eV, 62% of their mean size (0.17 eV without RPBE)"}, "clean": {"rev-vdW-DF2": -0.18, "r²SCAN+rVV10": -0.2, "optB88-vdW": -0.14, "RPBE": -0.08}}, "top_above_the_products_eV": {"covered": {"rev-vdW-DF2": 1.86, "r²SCAN+rVV10": 2.1, "optB88-vdW": 1.77, "RPBE": 1.71, "range": "0.39 eV, 21% of their mean size (0.33 eV without RPBE)"}, "clean": {"rev-vdW-DF2": 1.45, "r²SCAN+rVV10": 1.49, "optB88-vdW": 1.4, "RPBE": 1.58}}, "reaction_energy_eV": {"covered": {"rev-vdW-DF2": -1.23, "r²SCAN+rVV10": -1.31, "optB88-vdW": -1.15, "RPBE": -1.3, "range": "0.16 eV, 13% of their mean size (0.16 eV without RPBE)", "signs": "agree"}, "clean": {"rev-vdW-DF2": -1.63, "r²SCAN+rVV10": -1.69, "optB88-vdW": -1.54, "RPBE": -1.67}}, "rates": {"about": "By transition-state theory, at kT/h over the highest in free energy of the top and the two sides, with no tunnelling, diffusion or count of equivalent paths. Where two fragments meet, a constant is per site, and is to be multiplied by both coverages. The adsorbate's atoms vibrate harmonically on a rigid slab, with imaginary modes and those under 50 cm⁻¹ raised to that, which understates the entropy of what is loosely bound. They leave out the layer's own vibrations and the entropy of its arrangements.", "°C": [200, 300, 400], "forward": {"rev-vdW-DF2_zero_point_change_to_the_top_eV": -0.05, "rev-vdW-DF2_prefactor_over_the_top_at_300_°C_per_s": "3.4e+12", "log10_rate_constant_per_s": {"rev-vdW-DF2": [6.4, 7.5, 8.2], "r²SCAN+rVV10": [4.6, 6.0, 7.0], "optB88-vdW": [6.5, 7.6, 8.3], "RPBE": [8.7, 9.4, 9.8], "range": [4.1, 3.4, 2.8], "range_without_RPBE": [1.9, 1.6, 1.3]}}, "backward": {"rev-vdW-DF2_zero_point_change_to_the_top_eV": -0.13, "rev-vdW-DF2_prefactor_over_the_top_at_300_°C_per_s": "5.1e+11", "log10_rate_constant_per_s": {"rev-vdW-DF2": [-6.6, -3.5, -1.2], "r²SCAN+rVV10": [-9.3, -5.6, -3.1], "optB88-vdW": [-5.7, -2.7, -0.6], "RPBE": [-5.1, -2.2, -0.1], "range": [4.2, 3.4, 3.0], "range_without_RPBE": [3.6, 2.9, 2.5]}}}, "in_rev-vdW-DF2": {"apart": {"HI*": "I to 1 Ru", "F*": "F to 1 Ru", "HF*": "it lies clear of the slab", "I*": "I to 3 Ru"}, "along_the_path": {"before": {"eV_against_the_top_on_the_structures_mesh": -0.02, "parting_I1–H2_Å": 1.66, "forming_H2–F3_Å": 1.71, "bonded": "F to 1 Ru"}, "top": {"eV_against_the_top_on_the_structures_mesh": 0.0, "parting_I1–H2_Å": 1.76, "forming_H2–F3_Å": 1.35, "bonded": "F to 1 Ru"}, "after": {"eV_against_the_top_on_the_structures_mesh": -0.09, "parting_I1–H2_Å": 2.14, "forming_H2–F3_Å": 1.02, "bonded": "F to 1 Ru"}}, "at_the_top": {"bonds_to_the_slab_Å": {"F3–Ru(s)": [2.07]}, "own_bonds_Å": {"I1–H2": 1.76}, "bader_charge_e": -0.39, "bader_charges_e": {"I1": -0.05, "H2": 0.28, "F3": -0.62}, "work_function_eV": {"the_layer_alone": 6.48, "with_it": 6.73}, "wavenumbers_cm-1": "267i 13 29 47 225 256 589 681 953", "to_the_nearest_spectators_Å": ["F3–O(l) 2.45", "F3–O(l) 2.61", "I1–O(l) 3.23"], "structure_Å": "I1 0.00 0.00 3.92; H2 -0.94 -1.05 2.86; F3 -1.64 -1.85 2.02; Ru(s) -2.07 -1.40 0.05; O(l) -3.53 -0.57 1.11; O(l) 0.56 -2.92 1.15; O(l) 0.55 1.72 1.23"}}, "notes": ["Where a top lies below the reactants or the products, the barrier is only the rise to the higher of those."], "doubts": ["Some of these results are doubtful; see the notes after them."], "notes_on_the_results": {"doubts": ["In rev-vdW-DF2 2 of 3 starts of HI* on the clean face didn't stay as they were. The lowest of those became H* + I*, 2.30 eV below the given state, which may be short-lived.", "Past the top the new bond has formed, but the products are still joined. DFT didn't follow the rest of the way, so the barrier may be too low."]}, "run_times": ["a search for a fragment's layers with the learned potential PET-MAD (82 atoms): 707 s on 16 vCPUs (AMD EPYC).", "anneals by molecular dynamics, and relaxations with a learned potential, and not DFT (76 atoms): 113 s on one shared H100.", "relaxations with a learned potential, and not DFT (76 atoms): 1 s on one shared H100.", "rev-vdW-DF2 relaxation of a slab in our DFT code, 4 runs (76 atoms): 34 to 38 s each on 16 vCPUs (AMD EPYC).", "rev-vdW-DF2 single point on a slab in our DFT code, with a search for lower electronic states, 4 runs (76 to 79 atoms): 18 to 296 s each on 16 vCPUs (AMD EPYC).", "a search for a fragment's poses with the learned potential PET-MAD (66 atoms): 152 s on 16 vCPUs (AMD EPYC).", "a search for a step's saddles with the learned potential PET-MAD, 2 runs (67 to 79 atoms): 1,235 to 1,589 s each on 16 vCPUs (AMD EPYC, Intel Xeon).", "a search for a fragment's poses among spectators with the learned potential PET-MAD (78 atoms): 387 s on 16 vCPUs (Intel Xeon).", "rev-vdW-DF2 search for a saddle and its ends in our DFT code, with the learned potential PET-MAD choosing the steps (79 atoms): 8,065 s on 16 vCPUs (Intel Xeon).", "r²SCAN+rVV10 single point on a slab in our DFT code, with a search for lower electronic states, 2 runs (76 to 79 atoms): 155 to 364 s each on 16 vCPUs (AMD EPYC, Intel Xeon).", "optB88-vdW single point on a slab in our DFT code, with a search for lower electronic states, 2 runs (76 to 79 atoms): 50 to 57 s each on 16 vCPUs (AMD EPYC).", "RPBE single point on a slab in our DFT code, with a search for lower electronic states, 2 runs (76 to 79 atoms): 37 to 49 s each on 16 vCPUs (AMD EPYC).", "rev-vdW-DF2 force constants of an adsorbate by finite differences in our DFT code (79 atoms): 590 s on 16 vCPUs (Intel Xeon)."]}